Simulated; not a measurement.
{"formula": "InPSe3S", "space_group": "P1", "property": "band gap's change with temperature", "method": {"name": "the non-adiabatic theory of Allen, Heine and Cardona, with r²SCAN's electrons and harmonic phonons from displaced atoms in a supercell", "program": "VASP 6.6.1, with our DFT code for the Born charges and the electronic permittivity; UPET 0.3.1 for the learned potentials; phonopy 4.13.0 to test the phonons; and our own scripts for the force constants, the longest polar waves and Fröhlich's estimate", "known_error": "In our tests on tetrahedral group IV, III–V and II–VI semiconductors, 12 slopes near 300 K were typically 12% off measurement, mostly too gentle, and 15 zero-point shifts 40% off (most against the values in Miglio et al., arXiv:2011.12765), mostly too large in size, but other crystals may err far more: in LiH the method missed nearly all of the gap's measured fall from 0 to 300 K."}, "notes": ["Each shift, and each change of the cell, is from the static crystal, whose atoms are at rest. A band edge's shift is positive upward in energy. The edges' wave vectors are the ground state's, and a real or warm crystal may order its valleys otherwise. Excitons, spin–orbit coupling and the phonons' anharmonicity are left out.", "The phonons were calculated in one supercell, of 48 atoms and with one wave vector for its electrons, and interpolated to a mesh of 16×16×16, with a correction for longer polar waves.", "A broadening of the levels by 20 meV leaves the polar phonons' part of the slope unsure by about 20%, and usually too steep.", "The interpolation has the atoms' dipoles but not their quadrupoles, which overstates the piezoelectric coupling to sound, and can steepen the gap's fall by a few hundredths of a meV/K.", "The vibrations are calculated without rVV10, in the cell that was relaxed with it.", "Fröhlich's binding, αħω, is what the field of the polar phonons alone would give a carrier at its band edge, and is only for comparison. Its mass is the square of the mean of √m over directions and over the edge's bands, a polar phonon's energy from the edge.", "A band edge's k is in the reciprocal vectors of the cell that is given.", "The remaining notes are on the crystal's structure and ground state.", "The gap in r²SCAN+rVV10 is typically 20 to 30% too narrow, by our tests."], "caution": "Some of these results are doubtful; see the notes after them.", "structure": {"cell": {"a": 5.828, "b": 5.89, "c": 6.224, "alpha": 118.25, "beta": 117.39, "gamma": 89.58}, "sites": [["In", "1a", 0, 0, 0], ["P", "1a", 0.7572, 0.2538, 0.4947], ["Se", "1a", 0.1302, 0.1786, 0.7487], ["Se", "1a", 0.4392, 0.8795, 0.2517], ["Se", "1a", 0.622, 0.5721, 0.7438], ["S", "1a", 0.8335, 0.3656, 0.2634]], "relaxed_in": "r²SCAN+rVV10", "starting_structure": "a calculated one from the Open Quantum Materials Database"}, "values": {"slope_at_300_K_meV_per_K": null, "zero_point_shift_meV": null, "shift_at_300_K_meV": null, "change_from_0_to_300_K_meV": null, "band_gap_at_300_K_in_r²SCAN+rVV10_eV": null, "by_vibrations_at_a_fixed_lattice": {"slope_at_300_K_meV_per_K": -0.76, "zero_point_shift_meV": -118, "shift_at_300_K_meV": -288}, "valence_edge_at_a_fixed_lattice": {"at": "the zone-boundary point k = (0.5, 0.5, −0.5)", "slope_at_300_K_meV_per_K": 0.28, "zero_point_shift_meV": 45, "shift_at_300_K_meV": 108}, "conduction_edge_at_a_fixed_lattice": {"at": "the zone-boundary point k = (0, 0, 0.5)", "slope_at_300_K_meV_per_K": -0.49, "zero_point_shift_meV": -73, "shift_at_300_K_meV": -181}, "frohlich_coupling": {"hole": 1.2, "electron": 1.4}, "frohlich_binding_meV": {"hole": 27, "electron": 30}, "frohlich_mass_m_e": {"hole": 0.73, "electron": 0.92}, "mean_electronic_permittivity": 6.3, "mean_static_permittivity": 9.6, "mean_polar_phonon_meV": 22, "mean_phonon_meV": 24, "rms_displacement_along_one_axis_pm": {"P": {"0 K": 4.8, "300 K": 11.0}, "S": {"0 K": 5.8, "300 K": 13.1}, "Se": {"0 K": 4.9, "300 K": 13.1}, "In": {"0 K": 4.3, "300 K": 12.2}}}, "ground_state": {"method": "r²SCAN+rVV10", "program": "our DFT code", "energy_above_hull_meV_per_atom": 23, "band_gap_eV": 1.94, "magnetic_order": "none"}, "notes_on_the_results": {"notes": ["The thermal expansion is left out, since in the learned potential PET-OMAD, which relaxes the structure in place of DFT, some modes change so steeply with strain that the approximation fails by 300 K, as it does near a soft mode or in a very anharmonic crystal.", "Taken at face value it gives a mean linear coefficient of −6.1 × 10⁻⁶/K.", "Without the expansion there are no totals, and the values at a fixed lattice aren't those of a real crystal.", "Halving that mesh moves the shifts at 0 and 300 K by 10 and 12 meV, and the slope by 0.08 meV/K.", "In VASP's runs for the vibrations, the gap between the wave vectors of the ground state's edges is 1.99 eV before any shift."]}, "run_times": {"this_property": ["Our DFT code, r²SCAN single point (6 atoms, 5×5×5 k-mesh): 16 s on 4 vCPUs (AMD EPYC).", "Our DFT code, r²SCAN DFPT permittivity and Born charges with their ground state (6 atoms, 5×5×5 k-mesh, further k-points of its own for the field's response): 21 s on 16 vCPUs (AMD EPYC).", "The learned potential PET-OMAD, relaxation, and quasi-harmonic phonons in supercells (6-atom unit cell): 60 s on 4 vCPUs (AMD EPYC).", "Our DFT code, r²SCAN+rVV10 single point with band energies, 3 runs (6 atoms, 4×4×4 k-mesh): from 5 s (bands at 8 k-points) to 6 s (bands at 22 k-points) on 4 vCPUs (AMD EPYC), summing to 17 s."]}}